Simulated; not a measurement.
{"formula": "La4NiPt3", "space_group": "Pmm2", "property": "optical response and colour of a metal", "method": {"name": "r²SCAN", "program": "dft", "known_error": "In our tests on 21 metals, its reflectance near 633 nm missed the measured one by 4 percentage points in the median, but by 19 to 28 in copper, TiN and AuAl₂, and in an earlier test by 38 in VN."}, "notes": ["The spectrum is that of independent particles, without local fields or spin–orbit coupling. The free electrons' damping isn't calculated, but taken as 0.1 eV. The transitions between bands are smeared by 0.1 eV, and their lifetimes, which would smooth peaks and dips, are left out.", "A reflectance is a flat surface's at normal incidence, and the colour is that of its mirror reflection in daylight. They and ε are means over polarisations. The film is free-standing and has that mean ε, and the sunlight is AM1.5G. The sphere is far smaller than the wavelength, and a value for a range is a mean over photon energy.", "r²SCAN misplaces the f levels of La, so the transitions from or to them are unreliable.", "The lowest plasmon is taken as the first energy at which ε₁ rises through zero with an ε₂ under 2, or under 5 if that zero is sharp. The strongest peak of energy loss can lie far higher. Over 8 eV ε₁ often grazes zero, so the plasmon can be many eV wide, and another zero could have counted. Its energy hasn't been tested against measurement."], "values": {"unscreened_plasma_energy_of_free_electrons_eV": 4.92, "least_unscreened_plasma_energy_over_polarisations_eV": 4.01, "polarisation_of_plasmon_and_onset": "along b", "lowest_plasmon_eV": 11.35, "interband_onset_eV": null, "reflectance_percent": {"450 nm": 46, "550 nm": 47, "633 nm": 48, "650 nm": 49}, "permittivity_at_633_nm": {"ε1": 1.3, "ε2": 15}, "interband_ε2": {"0.5 eV": 35, "0.75 eV": 19, "1 eV": 13, "1.25 eV": 12, "1.5 eV": 15, "2 eV": 15, "3 eV": 13, "5 eV": 8.1}, "colour_CIELAB": {"L*": 74, "a*": 0, "b*": 1, "C*": 1}, "sunlight_absorbed_by_an_opaque_piece_percent": 45, "daylight_through_a_10_nm_film_percent": 29, "width_of_hyperbolic_range_eV": 0.0, "absorption_of_a_small_sphere_in_water_um2_per_um3": {"400 to 700 nm": 17, "700 to 1350 nm": 8.1}, "mean_interband_ε2_from_800_to_2500_nm": 17}, "structure": {"cell": {"a": 3.978, "b": 4.499, "c": 11.066}, "sites": [["La", "1a", 0, 0, 0], ["La", "1b", 0, 0.5, 0.2764], ["La", "1c", 0.5, 0, 0.5086], ["La", "1d", 0.5, 0.5, 0.7741], ["Ni", "1a", 0, 0, 0.7231], ["Pt", "1b", 0, 0.5, 0.5596], ["Pt", "1c", 0.5, 0, 0.2327], ["Pt", "1d", 0.5, 0.5, 0.0475]], "relaxed_in": "r²SCAN", "starting_structure": "a calculated one from the Alexandria database"}, "ground_state": {"method": "r²SCAN", "program": "dft", "energy_above_hull_meV_per_atom": 6, "magnetic_order": "none"}, "notes_on_the_results": {"notes": ["The free electrons' plasma energy is 4.92 eV (4.9 along a, 5.7 along b and 4.0 along c). The plasmon is given for light polarised along b, where the crystal conducts best. That polarisation's ε₁ first rises through zero at 1.81 eV, but with an ε₂ of 14 that is too damped to count as a plasmon. The lowest zero that is sharp, or has little loss, is the plasmon at 11.35 eV.", "Up to 8 eV, the mean ε₂ of the transitions between bands has a local peak of 17 at 1.7 eV. For light polarised along b, the ε₂ of the transitions between bands is already over 1 at 0.3 eV, the lowest energy that is looked at, so no onset is given. A clear window, in which it stays under 1 just above the plasmon, is looked for only where the plasmon lies under 5 eV.", "At 633 nm, by axis, ε is −1.2 + 15i along a, 1.5 + 14i along b and 3.5 + 17i along c. Depending on the polarisation, it reflects 50% along a, 45% along b and 48% along c, a contrast of 5 points.", "The absorption of a small sphere of it in water has no strong, clear peak between 0.5 and 5 eV, but rises to 63 μm² per μm³ by 5 eV. The sphere's plasmon needs ε₁ near −3.5 and a small ε₂.", "From 1.21 eV to 2.16 eV, ε₁ is negative for one polarisation and positive for another, and that is the widest of several such stretches. But to count as hyperbolic it has to be larger in size than ε₂ in both, and no such range is 0.05 eV wide. Within that stretch it comes nearest at 1.33 eV, where ε is −2.6 + 17i along a, −5.4 + 13i along b and 5.2 + 13i along c."]}, "run_times": {"this_property": ["r²SCAN single point with independent-particle optics (8 atoms, 294 k-points, 147-point k-mesh for the optics, 186 bands, k·p interpolation between the k-points): 2.7 min on 4 vCPUs (AMD EPYC)."]}}